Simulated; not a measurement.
{"material": "amorphous SiO₂/largely crystalline HfO₂ with an oxide layer of 75% La and 25% Mg", "family": "dipole layers between amorphous silica and largely crystalline hafnia", "design": {"dopant": "La", "codopant": "Mg", "share": 25}, "added_cations_1e14_per_cm2": {"La": 5.44, "Mg": 1.81}, "method": "Learned potentials made this structure. NEP89 quenched the two films, and PET-MAD relaxed them, and then, with every mass set to 25 u, melted the middle of the stack at 5000 K, held it at 3200 K for 4.5 ps, cooled it to 1400 K in 9 ps and then to 100 K, and relaxed it. r²SCAN at 500 eV (PAW, Γ point, dipole correction) then relaxed it for up to 12 steps, towards 0.12 eV/Å. Atoms tagged 0 stayed where the potentials put them, and those tagged 2 moved as one body. The undoped stacks' and crystalline oxides' values were calculated beforehand in the DFT code, with the same PAW files. A threshold shift is the vacuum step of a blank, which is the same stack with a layer of HfO₂, less this stack's.", "check_against_measurements": "This method missed its check: for six elements, differences between mean shifts were 0.32 V off, where 0.25 was allowed and predicting no change gives 0.44. That supports a large change's direction, and not its size. The other quantities are unchecked.", "limits": "There is no silicon channel, gate metal or fixed charge, and the layer was put at the interface by hand. The potentials have no explicit long-range electrostatics. PET-MAD's energies favour large dipoles more than r²SCAN's do, so it probably exaggerates differences between layers. The slab's free faces can set its gap. The melt's height is fixed by an assumed volume for each oxide, which the added thickness mostly repeats.", "note": "This is one small glass. Its step scatters from glass to glass by 0.6 to 1.2 V, depending on the layer, so only the mean of many is a prediction. A state's shares are as the DFT code divides it among the atoms, and another division would give other shares.", "zero_of_the_shifts": "The blank only adds HfO₂ to HfO₂, which should shift nothing, yet its vacuum step lies 0.26 ± 0.05 V from that of the stack with no layer, for an unknown cause. So the zero of these shifts is unsure by about that much, and those from the blank were mostly more negative than the measured ones.", "threshold_shift_of_all_cells_V": {"mean": -0.544, "standard_error": 0.069, "cells": 126, "mean_from_the_stack_with_no_layer": -0.279}, "r2SCAN": {"vacuum_step_hafnia_less_silica_eV": -2.232, "slab_gap_eV": 3.73, "highest_filled_state_shares": {"O": 0.94, "Si": 0.04, "Hf": 0.0, "La": 0.0, "Mg": 0.02}, "lowest_empty_state_shares": {"O": 0.4, "Si": 0.0, "Hf": 0.6, "La": 0.0, "Mg": 0.0}, "threshold_shift_V": 0.64, "largest_force_left_eV_per_angstrom": 0.107, "dopants": {"La": {"effective_coordination_number": 4.63, "oxygen_bond_angstrom": 2.4, "share_of_its_oxygens_on_Si": 0.27, "share_of_its_oxygens_on_Hf": 0.68}, "Mg": {"effective_coordination_number": 3.91, "oxygen_bond_angstrom": 1.987, "share_of_its_oxygens_on_Si": 0.89, "share_of_its_oxygens_on_Hf": 0.33}}, "Si_O_Si_bridges": 41, "oxygens_on_one_Si": 14, "O_O_bonds": 0}, "structure_from_the_learned_potentials": {"cell_angstrom": [10.5, 10.5, 29.0], "elements": "O O O Si O Si O Si O O O Si Si O Si O Si O O Si O O O Si Si O O O Si Si O Si O Si O Si O Si O Si O O Si O Si O O O O Si O O O O O O O O O O Si O Si O Si O O O O O Si O O O O O Hf O Hf Hf Hf Hf O O O O Hf O O Hf O O Hf O O Hf O O Hf O O O Hf O O O O Hf O Hf Hf O O O Hf O Hf O Hf O Hf O O Hf O O O O O O O O O O Hf Hf O Hf O Hf O O Hf O La O La O O La O O La O O Mg La O Mg O La O O", "tags": "0001011001011100000101101101110001101010100110110100101011000011010100011111211122112121222222122211211121212212221112121112222121121121221221121111111111111111111", "positions_angstrom": [[5.747, 2.725, 7.501], [1.735, 3.892, 5.533], [0.318, 4.396, 7.679], [6.589, 2.74, 8.891], [6.294, 5.914, 7.362], [5.782, 4.556, 13.138], [1.632, 3.571, 9.763], [0.259, 4.372, 6.052], [9.318, 0.576, 5.271], [8.705, 6.655, 11.972], [5.131, 6.697, 5.266], [9.793, 9.763, 10.621], [0.733, 4.803, 9.19], [4.032, 7.752, 18.041], [8.843, 1.992, 5.931], [10.344, 5.91, 5.649], [7.461, 5.685, 8.464], [9.013, 8.357, 5.911], [1.593, 8.544, 7.635], [5.002, 2.15, 11.41], [6.5, 4.325, 5.31], [5.514, 8.928, 9.747], [0.124, 9.907, 12.065], [5.953, 2.95, 5.912], [1.456, 7.936, 9.12], [6.321, 7.686, 12.118], [3.918, 0.04, 8.498], [10.075, 5.031, 10.33], [10.056, 5.646, 11.843], [4.212, 8.933, 8.888], [9.634, 3.344, 5.441], [9.035, 6.769, 6.113], [1.346, 0.962, 8.304], [2.077, 3.012, 11.255], [8.964, 10.347, 15.947], [6.416, 5.857, 5.732], [0.168, 8.571, 9.878], [2.049, 9.017, 6.152], [7.324, 1.373, 9.069], [10.226, 0.905, 8.334], [7.246, 6.57, 9.78], [4.352, 7.884, 7.604], [3.193, 3.701, 6.261], [1.48, 6.291, 9.174], [7.153, 6.555, 11.381], [0.735, 9.336, 5.295], [2.91, 8.321, 9.821], [5.533, 2.957, 10.122], [9.304, 1.963, 7.5], [8.433, 0.134, 14.439], [8.743, 6.346, 7.686], [9.842, 10.011, 7.608], [2.421, 4.4, 12.015], [4.4, 3.028, 5.348], [6.926, 0.628, 14.152], [3.531, 5.275, 6.742], [5.236, 3.054, 12.766], [3.378, 2.027, 11.234], [7.236, 1.981, 5.596], [2.794, 10.474, 6.26], [9.833, 9.723, 6.007], [7.792, 6.409, 5.158], [0.548, 0.823, 12.871], [0.883, 2.081, 11.898], [3.943, 6.858, 6.368], [9.92, 0.705, 9.897], [7.516, 4.09, 8.78], [8.248, 9.469, 10.901], [2.828, 7.73, 5.555], [3.059, 2.506, 7.383], [2.815, 0.906, 7.613], [5.716, 0.675, 11.552], [9.435, 4.18, 16.109], [2.27, 2.333, 20.015], [0.063, 5.088, 18.694], [9.267, 7.482, 20.083], [0.514, 5.582, 23.412], [3.694, 10.277, 18.852], [7.624, 1.499, 19.75], [2.254, 9.025, 18.055], [2.265, 8.247, 22.307], [7.513, 5.583, 23.412], [9.918, 7.011, 14.768], [2.38, 9.648, 16.211], [7.515, 6.835, 21.828], [0.985, 10.494, 18.427], [9.263, 8.246, 22.31], [5.413, 9.501, 16.439], [7.512, 4.111, 22.024], [5.76, 2.996, 22.314], [0.513, 9.362, 22.024], [9.262, 4.435, 23.839], [7.515, 0.331, 23.418], [7.511, 1.585, 21.836], [2.281, 8.025, 20.152], [0.514, 0.33, 23.418], [5.768, 9.684, 23.839], [2.263, 4.433, 23.842], [9.202, 3.854, 18.038], [2.546, 2.221, 16.128], [7.516, 9.364, 22.021], [2.472, 5.459, 19.523], [7.374, 6.823, 19.688], [5.823, 2.801, 20.239], [5.758, 1.627, 23.79], [1.731, 0.522, 13.889], [2.262, 6.875, 23.78], [0.325, 1.39, 19.671], [5.763, 6.878, 23.782], [4.012, 5.583, 23.41], [5.909, 4.076, 18.432], [4.01, 4.11, 22.022], [9.261, 9.682, 23.842], [9.265, 1.625, 23.79], [0.654, 6.667, 19.666], [8.329, 9.187, 13.658], [8.77, 5.314, 14.674], [2.261, 1.623, 23.793], [6.402, 9.61, 12.741], [5.761, 4.437, 23.836], [5.517, 9.24, 18.352], [4.354, 2.726, 18.184], [7.737, 5.258, 18.461], [2.261, 2.993, 22.317], [0.513, 6.834, 21.827], [4.014, 6.836, 21.827], [2.266, 9.681, 23.837], [7.191, 8.068, 18.129], [9.266, 6.876, 23.784], [6.036, 0.349, 19.434], [0.739, 7.665, 17.925], [0.513, 1.583, 21.835], [9.785, 4.627, 13.041], [5.696, 8.055, 20.206], [9.261, 2.995, 22.316], [3.978, 6.661, 19.755], [4.01, 1.584, 21.835], [5.766, 8.247, 22.308], [5.634, 5.504, 19.844], [4.016, 0.33, 23.417], [4.018, 9.363, 22.024], [9.133, 0.287, 19.659], [4.168, 1.508, 19.715], [0.513, 4.11, 22.025], [5.368, 6.914, 15.677], [6.915, 4.555, 14.268], [3.061, 6.462, 12.033], [9.26, 2.87, 20.147], [4.828, 5.139, 17.152], [4.065, 0.387, 15.117], [7.523, 6.706, 15.69], [6.442, 5.139, 11.752], [0.717, 0.954, 16.084], [0.234, 2.468, 17.953], [4.812, 9.166, 13.745], [9.855, 8.057, 13.094], [2.382, 3.846, 17.657], [4.597, 5.618, 13.596], [6.793, 10.304, 9.855], [0.73, 6.753, 12.153], [9.127, 8.087, 16.663], [9.674, 1.077, 13.799], [7.453, 2.671, 18.075]]}, "structure_after_r2SCAN": {"cell_angstrom": [10.5, 10.5, 29.0], "elements": "O O O Si O Si O Si O O O Si Si O Si O Si O O Si O O O Si Si O O O Si Si O Si O Si O Si O Si O Si O O Si O Si O O O O Si O O O O O O O O O O Si O Si O Si O O O O O Si O O O O O Hf O Hf Hf Hf Hf O O O O Hf O O Hf O O Hf O O Hf O O Hf O O O Hf O O O O Hf O Hf Hf O O O Hf O Hf O Hf O Hf O O Hf O O O O O O O O O O Hf Hf O Hf O Hf O O Hf O La O La O O La O O La O O Mg La O Mg O La O O", "tags": "0001011001011100000101101101110001101010100110110100101011000011010100011111211122112121222222122211211121212212221112121112222121121121221221121111111111111111111", "positions_angstrom": [[5.747, 2.725, 7.501], [1.735, 3.892, 5.533], [0.318, 4.396, 7.679], [6.596, 2.74, 8.89], [6.294, 5.914, 7.362], [5.835, 4.578, 13.179], [1.704, 3.602, 9.752], [0.259, 4.372, 6.052], [9.318, 0.576, 5.271], [8.77, 6.639, 11.968], [5.131, 6.697, 5.266], [9.836, 9.796, 10.645], [0.766, 4.805, 9.179], [4.29, 7.902, 18.051], [8.843, 1.992, 5.931], [10.344, 5.91, 5.649], [7.461, 5.685, 8.464], [9.013, 8.357, 5.911], [1.593, 8.544, 7.635], [5.055, 2.169, 11.431], [6.5, 4.325, 5.31], [5.519, 8.926, 9.751], [0.21, 9.943, 12.062], [5.953, 2.95, 5.912], [1.462, 7.946, 9.123], [6.435, 7.736, 12.141], [3.918, 0.04, 8.498], [10.113, 5.008, 10.325], [10.12, 5.631, 11.833], [4.219, 8.938, 8.883], [9.634, 3.344, 5.441], [9.035, 6.769, 6.113], [1.346, 0.962, 8.304], [2.147, 3.017, 11.232], [9.187, 10.376, 15.968], [6.416, 5.857, 5.732], [0.179, 8.59, 9.887], [2.049, 9.017, 6.152], [7.319, 1.366, 9.062], [10.226, 0.905, 8.334], [7.26, 6.565, 9.79], [4.352, 7.884, 7.604], [3.193, 3.701, 6.261], [1.487, 6.302, 9.155], [7.208, 6.567, 11.396], [0.735, 9.336, 5.295], [2.918, 8.331, 9.818], [5.574, 2.983, 10.143], [9.304, 1.963, 7.5], [8.609, 0.164, 14.476], [8.743, 6.346, 7.686], [9.842, 10.011, 7.608], [2.505, 4.376, 12.035], [4.4, 3.028, 5.348], [7.103, 0.671, 14.182], [3.531, 5.275, 6.742], [5.27, 3.08, 12.794], [3.44, 2.023, 11.216], [7.236, 1.981, 5.596], [2.794, 10.474, 6.26], [9.833, 9.723, 6.007], [7.792, 6.409, 5.158], [0.662, 0.852, 12.868], [0.948, 2.099, 11.867], [3.943, 6.858, 6.368], [9.925, 0.723, 9.898], [7.516, 4.09, 8.78], [8.285, 9.519, 10.957], [2.828, 7.73, 5.555], [3.059, 2.506, 7.383], [2.815, 0.906, 7.613], [5.781, 0.706, 11.602], [9.558, 4.213, 16.1], [2.568, 2.493, 20.073], [0.322, 5.354, 18.534], [9.538, 7.62, 20.126], [0.799, 5.71, 23.44], [3.986, 10.41, 18.925], [7.912, 1.662, 19.773], [2.529, 9.216, 18.079], [2.55, 8.374, 22.335], [7.798, 5.71, 23.44], [10.07, 6.988, 14.757], [2.613, 9.804, 16.227], [7.799, 6.963, 21.856], [1.315, 10.72, 18.455], [9.548, 8.374, 22.338], [5.644, 9.651, 16.479], [7.796, 4.239, 22.052], [6.045, 3.123, 22.342], [0.797, 9.489, 22.052], [9.546, 4.562, 23.867], [7.799, 0.458, 23.446], [7.796, 1.712, 21.864], [2.558, 8.163, 20.174], [0.798, 0.457, 23.446], [6.053, 9.811, 23.867], [2.548, 4.56, 23.87], [9.477, 4.016, 18.051], [2.802, 2.33, 16.089], [7.801, 9.491, 22.049], [2.718, 5.613, 19.509], [7.642, 6.973, 19.716], [6.104, 2.955, 20.263], [6.043, 1.755, 23.818], [1.868, 0.571, 13.868], [2.546, 7.003, 23.808], [0.635, 1.593, 19.688], [6.048, 7.005, 23.81], [4.297, 5.71, 23.438], [6.176, 4.228, 18.461], [4.294, 4.237, 22.05], [9.546, 9.809, 23.87], [9.55, 1.753, 23.818], [0.922, 6.836, 19.659], [8.494, 9.21, 13.706], [8.861, 5.314, 14.672], [2.545, 1.75, 23.821], [6.57, 9.657, 12.762], [6.045, 4.564, 23.864], [5.798, 9.385, 18.382], [4.645, 2.843, 18.197], [8.008, 5.408, 18.509], [2.546, 3.12, 22.345], [0.798, 6.962, 21.855], [4.298, 6.963, 21.854], [2.55, 9.808, 23.865], [7.47, 8.203, 18.147], [9.55, 7.003, 23.812], [6.337, 0.514, 19.417], [0.985, 7.904, 17.966], [0.798, 1.71, 21.863], [9.868, 4.618, 13.038], [5.965, 8.202, 20.23], [9.546, 3.122, 22.344], [4.234, 6.802, 19.766], [4.295, 1.711, 21.863], [6.051, 8.374, 22.336], [5.893, 5.649, 19.876], [4.3, 0.457, 23.445], [4.302, 9.49, 22.051], [9.441, 0.486, 19.689], [4.456, 1.652, 19.744], [0.798, 4.237, 22.053], [5.531, 7.092, 15.674], [7.012, 4.54, 14.263], [3.154, 6.419, 11.99], [9.554, 3.058, 20.161], [5.015, 5.288, 17.221], [4.297, 0.528, 15.107], [7.671, 6.729, 15.696], [6.448, 5.179, 11.779], [0.927, 1.102, 16.085], [0.54, 2.668, 17.955], [5.017, 9.205, 13.824], [9.971, 8.043, 13.082], [2.705, 3.996, 17.605], [4.667, 5.647, 13.667], [6.821, 10.287, 9.844], [0.805, 6.738, 12.116], [9.365, 8.097, 16.64], [9.813, 1.124, 13.813], [7.727, 2.833, 18.107]]}, "run_times": ["melt and quench of 2 cells with the learned potential PET-MAD, 64 runs (163 atoms): 2,056 to 5,463 s each on 4 vCPUs (AMD EPYC, Intel Xeon).", "r²SCAN relaxation, 126 runs (163 atoms): 130 to 1,142 s each on 16 vCPUs (AMD EPYC, Intel Xeon).", "HSE06 single point, 4 runs (163 atoms): 418 to 1,018 s each on 16 vCPUs (AMD EPYC, Intel Xeon)."]}